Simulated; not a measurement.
{"formula": "AuAl2", "space_group": "Fm-3m", "property": "dilute substitutional solute", "of": {"solute": "Ba"}, "method": {"name": "r²SCAN supercell, relaxed in a fixed cell and corrected for its strain", "program": "dft", "known_error": "In pure non-magnetic metals, plain r²SCAN missed 22 measured heats of solution by 0.13 eV on average and up to 0.5, 32 changes of volume by 0.6 Å³ and up to 3.8, with transition metals' the worst, and 18 bindings with a vacancy by 0.07 eV and up to 0.2, and all three heats at saturation were 0.3 to 0.7 eV too high; no compound was checked."}, "notes": ["One atom of Ba took the place of one of Al or Au in a supercell of 48 atoms that repeats every 10.4 Å, and the atoms were relaxed in the fixed cell. Each of two unlike sites was calculated.", "No site between the atoms was calculated. Each relaxation kept its starting symmetry, so a lower form with less would have been missed. Zero-point motion and the entropy of vibrations are left out.", "In a compound the vacancy that binds most strongly may be a rare one, and the commonest may bind much less, or be repelled.", "The values leave out spin–orbit coupling."], "caution": "Some of these results are doubtful; see the notes after them.", "values": {"replaces": "Al", "heat_of_solution_from_its_element_eV": 2.6, "chemical_potential_of_the_replaced_atom_for_that_heat_from_its_element_eV": -0.63, "heat_of_solution_at_saturation_eV": 4.01, "change_of_volume_Å3_per_solute_atom": 30.5, "strongest_binding_with_a_neighbouring_vacancy_eV": 2.11, "that_vacancy_is_of": "Au"}, "structure": {"cell": {"a": 6.01}, "sites": [["Au", "4a", 0, 0, 0], ["Al", "8c", 0.25, 0.25, 0.25]], "relaxed_in": "r²SCAN", "starting_structure": "a measured one from the Crystallography Open Database"}, "ground_state": {"method": "r²SCAN", "program": "dft", "energy_above_hull_meV_per_atom": 0, "magnetic_order": "none"}, "notes_on_the_results": {"notes": ["Its heat of solution on Al is 2.60 eV, counted from bcc Ba (space group Im-3m). That is for the growth of the host that favours the solute most, with a chemical potential, counted from the element at 0 K, of −0.63 eV for Al, in equilibrium with solid Au₇Al₄ from our own calculations. It would be 3.91 eV on Au, in the growth that favours each. At saturation the heat on Al is 4.01 eV, with chemical potentials, counted from the elements at 0 K, of −0.98 eV for Ba and −0.19 eV for Al, in equilibrium with solid BaAu₂Al₄ from Alexandria and solid Ba₂Au₅Al₅ (structure by analogy). The higher that is, the less dissolves.", "Relaxing moves the nearest atoms: 4 Au by 0.26 Å outwards on average; 6 Al by 0.17 Å outwards on average. By the cell's stress and the host's bulk modulus, each atom of Ba would swell the crystal by 30.5 Å³, or 168% of a mean atom's volume. For the fixed cell's strain, 0.26 eV has been taken off its energy there. For so large a misfit, larger cells changed the heats by up to 0.2 eV in our tests. No moment was put on the solute.", "Its binding energy with a vacancy of Au at 2.60 Å is 2.11 eV, so they attract. There the Ba moves 1.07 Å towards the empty site, which is 41% of the way. With other neighbours it is 2.03 eV for Al at 3.01 Å. Each is counted from the solute and the vacancy in cells of their own, with every cell corrected for its strain.", "With the Ba on Au, a check fails. The electrons or holes that it frees crowd the bands of so small a supercell, which can make its energy far too high. That bears only on a much dearer site's figure."]}, "run_times": {"this_property": ["Choice of a supercell: 4 s on 16 vCPUs (Intel Xeon).", "r²SCAN single point, 3 runs (3 atoms, 3,456 k-points): 5 to 6 s each on 4 vCPUs (AMD EPYC), summing to 17 s.", "r²SCAN single point, 6 runs (6×6×6 k-mesh): from 22 s (48 atoms) to 87 s (47 atoms) on 16 vCPUs (AMD EPYC), summing to 4.1 min.", "r²SCAN relaxation in a fixed cell, 12 runs (3×3×3 k-mesh): from 10 s (48 atoms, 4 steps) to 55 s (47 atoms, 10 steps) on 16 vCPUs, summing to 4.7 min.", "Together these used 2.4 vCPU-hours.", "Its runs, timed or not, include those on the perfect crystal, but not any shared ones behind its elements' energies and its competing phases."]}}